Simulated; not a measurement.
{"formula": "K3CeV2O8", "space_group": "P-3m1", "property": "effective masses", "method": {"name": "r²SCAN+U without spin–orbit coupling or phonons, as the bare bands' conductivity masses, averaged over each edge's carriers at 300 K", "program": "The DFT code and BoltzTraP2 26.3.1"}, "notes": ["A carrier's mass is the harmonic mean over directions.", "The distance to the next band is the least at one k-point, among the states within 0.1 eV of the edge.", "A density-of-states mass is that of one band with both spins which would hold as many carriers.", "The moments are held in their order, which a real crystal may have lost at 300 K. Another order, even of nearly the same energy, can halve or double a heavy mass.", "Values are capped at 50 mₑ. A heavier mass is only rough, and the interpolation's noise can make it far too light.", "These masses can depend strongly on the U, and with the same U two codes differed by a quarter in one of our tests. Real carriers in such a crystal may hop as small polarons, which are left out.", "The remaining notes are on the crystal's structure and ground state.", "In our tests on UO₂, CeO₂ and CeF₃, the gap in r²SCAN+U was about 1 to 3 eV too narrow (against the measured gaps in Chen and Kaltsoyannis, J. Phys. Chem. C 126, 11426, 2022; Lukens et al., Chemical Science, 2023; and Itoh et al., Journal of Luminescence, 2009).", "r²SCAN+U can choose the wrong magnetic order, or give one to a crystal that really has none."], "caution": "Some of these results are doubtful; see the notes after them.", "values": {"electron_mass_mₑ": 2.0, "electron_masses_by_direction_mₑ": {"in the ab plane": 1.6, "along c": 4.0}, "electron_density_of_states_mass_mₑ": 2.2, "effective_density_of_conduction_states_at_300_K_per_cm3": 8.1e+19, "conduction_bottom_at": "Γ", "distance_to_the_next_conduction_band_of_its_spin_eV": 0.0, "distance_to_the_conduction_bottom_of_the_other_spin_eV": 0.04, "hole_mass_mₑ": "over 50", "hole_masses_by_direction_mₑ": {"in the ab plane": "over 50", "along c": "over 50"}, "hole_density_of_states_mass_mₑ": 27, "effective_density_of_valence_states_at_300_K_per_cm3": 3.5e+21, "valence_top_at": "K", "distance_to_the_next_valence_band_of_its_spin_eV": "over 3", "distance_to_the_valence_top_of_the_other_spin_eV": "over 3"}, "structure": {"cell": {"a": 6.046, "c": 7.626}, "sites": [["K", "1a", 0, 0, 0], ["K", "2d", "1/3", "2/3", 0.3175], ["Ce", "1b", 0, 0, 0.5], ["V", "2d", "1/3", "2/3", 0.7699], ["O", "2d", "1/3", "2/3", 0.9857], ["O", "6i", 0.1784, 0.8216, 0.6886]], "relaxed_in": "r²SCAN+U (U = 1 eV on Ce and 1 eV on V)", "starting_structure": "a calculated one from the Alexandria database"}, "ground_state": {"method": "r²SCAN+U", "program": "dft", "energy_above_hull_meV_per_atom": 37, "magnetic_order": "ferromagnetic", "kind_of_order_is_decided_in_this_method": false}, "notes_on_the_results": {"notes": ["Two bands of one spin meet at the conduction bottom, to within 5 meV.", "The valence band comes within 0.02 eV of its top at Γ too.", "Holes, whose edge lies at K: 3800 mₑ in the ab plane and 1800 along c, with a harmonic mean of 2800. Their band comes within 0.02 eV of that edge at Γ, where the gap counts as direct. Their density-of-states mass, that of one band with both spins which would hold as many carriers as all their valleys do, is 27.0 mₑ. At the edge's own wavevector, the next band of its spin lies 3.21 eV lower. Among the states within 0.1 eV of the edge, that vertical distance falls to about 3.01 eV. The other spin's edge lies about 3.02 eV lower.", "The gap of these bands, 0.89 eV, is well under HSE06's, 2.57, so their edges may be other states than the real ones, or have other shapes.", "The conduction band may be cerium's 4f, which r²SCAN misplaces.", "The remaining notes are on the crystal's structure and ground state.", "The crystal lies 37 meV per atom above another structure of this formula, one built by analogy with a form of K₃NdV₂O₈, in space group P2_1/m.", "The magnetic order is undecided, since the lowest states are too close to rank with confidence."], "on_the_method": {"known_error": "We have no test on magnets or on bands as narrow as its holes', whose masses depend strongly on the functional and the U, and whose real carriers often hop as small polarons."}}, "run_times": {"this_property": ["r²SCAN+U single point with band energies, 5 runs (14 atoms, 144 k-points, spin-polarised): from 14 s (bands at 38 k-points) to 49 s (bands at 320 k-points) on 16 vCPUs (Intel Xeon), summing to 2.7 min.", "BoltzTraP2, band interpolation and Boltzmann transport (14 atoms, 9 bands, 241 irreducible k-points): 4 s on 4 vCPUs (AMD EPYC).", "Together these used 43 vCPU-minutes."]}}